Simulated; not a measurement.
{"formula": "AgZn2InTe4", "space_group": "I-42m", "property": "Seebeck coefficient against doping and temperature", "of": {"carriers": "holes"}, "method": {"name": "Boltzmann equation at a constant relaxation time, on r²SCAN's bands with spin–orbit coupling and without rVV10", "program": "The DFT code and BoltzTraP2 26.3.1", "known_error": "In our tests on 18 doped crystals with gaps under 1 eV in r²SCAN, it missed 76 measured coefficients by 24 μV/K in the median, and nine in ten by under 100."}, "notes": ["BoltzTraP2 interpolated the bands from 116 k-points that symmetry leaves distinct, and misses further points near the edges by about 1 meV.", "Each mass is that of one parabolic band with as many holes and the same conductivity or Seebeck coefficient.", "The values without an axis are for grains of all orientations side by side.", "While one sign of carrier conducts, the coefficient depends on how the relaxation time changes with energy, and not on its length. The second set of values has scattering in proportion to the density of states, which in doped crystals missed measurements by more, nearly always falling short, and sometimes had the wrong sign.", "The highest power factor is sought among the dopings of 10¹⁷ to 10²¹ per cm³ that give the coefficient the carriers' own sign, and leave the Fermi level within 0.5 eV of the gap.", "Doping only moves the Fermi level in the static crystal's bands, which is crude at 10²¹ per cm³. Phonon drag and polarons are left out, and whether the crystal can be so doped or so heated isn't calculated.", "The remaining notes are on the crystal's structure and ground state.", "r²SCAN+rVV10 puts Cu's and Ag's filled d levels too high, so such a compound's gap is typically 0.6 to 1.1 eV too narrow, and can close.", "With spin–orbit coupling a gap in r²SCAN+rVV10 is usually too narrow, so it needn't be nearer the real one than the gap without."], "caution": "Some of these results are doubtful; see the notes after them.", "structure": {"cell": {"a": 6.259, "c": 12.526}, "sites": [["Ag", "2a", 0, 0, 0], ["Zn", "4d", 0, 0.5, 0.25], ["In", "2b", 0, 0, 0.5], ["Te", "8i", 0.2472, 0.2472, 0.1335]], "relaxed_in": "r²SCAN+rVV10", "starting_structure": "a calculated one from the Materials Project"}, "values": {"net_doping_per_cm3": [1e+18, 1e+19, 1e+20, 1e+21], "seebeck_coefficient_microvolt_per_K": {"300 K": [420, 244, 107, 31], "600 K": [551, 357, 180, 64], "900 K": [588, 421, 234, 94]}, "seebeck_coefficient_with_scattering_by_density_of_states_microvolt_per_K": {"300 K": [287, 126, 60, 3], "600 K": [438, 251, 110, 13], "900 K": [164, 320, 153, 27]}, "seebeck_coefficient_by_axis_microvolt_per_K": {"a": {"300 K": [410, 237, 107, 32], "600 K": [548, 354, 180, 64], "900 K": [586, 420, 234, 92]}, "c": {"300 K": [445, 259, 107, 31], "600 K": [558, 362, 181, 65], "900 K": [592, 424, 235, 97]}}, "conductivity_over_relaxation_time_1e18_per_ohm_m_s": {"300 K": [0.058, 0.54, 4.9, 38], "600 K": [0.05, 0.49, 4.7, 37], "900 K": [0.047, 0.45, 4.4, 35]}, "conductivity_over_relaxation_time_by_axis_1e18_per_ohm_m_s": {"a": {"300 K": [0.062, 0.56, 4.9, 38], "600 K": [0.05, 0.5, 4.7, 37], "900 K": [0.047, 0.46, 4.4, 35]}, "c": {"300 K": [0.05, 0.49, 4.9, 37], "600 K": [0.048, 0.47, 4.6, 36], "900 K": [0.046, 0.44, 4.3, 35]}}, "undoped_seebeck_coefficient_microvolt_per_K": {"600 K": -499, "900 K": -322}, "undoped_seebeck_coefficient_with_scattering_by_density_of_states_microvolt_per_K": {"600 K": -738, "900 K": -491}, "undoped_seebeck_coefficient_by_axis_microvolt_per_K": {"a": {"600 K": -502, "900 K": -328}, "c": {"600 K": -490, "900 K": -309}}, "undoped_conductivity_over_relaxation_time_1e18_per_ohm_m_s": {"600 K": 0.00054, "900 K": 0.017}, "undoped_conductivity_over_relaxation_time_by_axis_1e18_per_ohm_m_s": {"a": {"600 K": 0.00056, "900 K": 0.018}, "c": {"600 K": 0.00051, "900 K": 0.016}}, "undoped_carriers_of_each_sign_per_cm3": {"600 K": 1800000000000000.0, "900 K": 6.9e+16}, "fermi_level_below_the_valence_band_top_eV": {"300 K": [-0.05, 0.02, 0.12, 0.39], "600 K": [-0.18, -0.05, 0.09, 0.38], "900 K": [-0.33, -0.15, 0.05, 0.36]}, "conductivity_mass_in_electron_masses": {"300 K": [0.49, 0.52, 0.58, 0.75], "600 K": [0.57, 0.57, 0.6, 0.76], "900 K": [0.62, 0.62, 0.64, 0.8]}, "seebeck_mass_in_electron_masses": {"300 K": [0.56, 0.64, 0.84, 1.0], "600 K": [0.78, 0.8, 0.87, 1.1], "900 K": [0.88, 0.88, 0.92, 1.1]}, "highest_power_factor_over_relaxation_time_1e10_W_per_m_K2_s": {"300 K": 5.6, "600 K": 17, "900 K": 32}, "doping_at_that_power_factor_per_cm3": {"300 K": 1e+20, "600 K": 2e+20, "900 K": 6e+20}, "seebeck_coefficient_at_that_power_factor_microvolt_per_K": {"300 K": 109, "600 K": 124, "900 K": 119}, "gap_of_these_bands_eV": 0.87}, "ground_state": {"method": "r²SCAN+rVV10", "program": "dft", "energy_above_hull_meV_per_atom": 10, "magnetic_order": "none"}, "notes_on_the_results": {"notes": ["The undoped crystal's own electrons and holes change the coefficient by 10 μV/K or more up to 10¹⁸ per cm³ at 900 K, and the second set's often at heavier doping and lower temperature too. Those values hang on the gap, and on giving electrons and holes the same relaxation time. r²SCAN usually makes a gap too narrow. HSE06 gives these bands a gap of 1.28 eV.", "The bands have a gap of 0.87 eV, against a gap of 1.11 eV without spin–orbit coupling.", "Within 0.3 eV of their top, the valence bands have maxima at Γ (one valley) and at Γ (one valley, 0.07 eV lower).", "The undoped values hang on the gap, and the coefficient above all on the assumption that electrons and holes have the same relaxation time. At 600 and 900 K they hold only for a perfect crystal, since a real one's defects can outnumber so few carriers. At 300 K the gap is too wide for the sums to give them."]}, "run_times": {"this_property": ["r²SCAN single point, 2 runs (8 atoms): 7 s (36 k-points) and 28 s (147 k-points) on 4 vCPUs.", "r²SCAN single point with band energies, 2 runs (8 atoms, 36 k-points): 11 s (bands at 10 k-points) and 14 s (bands at 39 k-points) on 4 vCPUs (Intel Xeon 6975P-C).", "r²SCAN+SOC single point with band energies, 4 runs (8 atoms, 36 k-points): from 15 s (bands at 20 k-points) to 49 s (bands at 64 k-points) on 16 vCPUs (AMD EPYC), summing to 1.7 min.", "BoltzTraP2, band interpolation and Boltzmann transport (8 atoms, 10 bands, 116 irreducible k-points): 10 s on 4 vCPUs (AMD EPYC).", "BoltzTraP2, band interpolation and search for valleys (8 atoms, 10 bands, 116 irreducible k-points): 9 s on 4 vCPUs (AMD EPYC).", "Together these used 33 vCPU-minutes."]}}